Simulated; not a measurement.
{"formula": "Li2SrSnBr6", "space_group": "C2/c", "property": "Mössbauer parameters", "of": {"nucleus": "119Sn"}, "method": {"name": "r²SCAN+rVV10", "program": "dft", "known_error": "In our tests its isomer shifts missed 27 measured ones by 0.12 mm/s on average, and its splittings were typically a quarter off, and too large for tin(II)."}, "notes": ["The parameters are for atoms at rest. Velocities are for the γ ray of 23.87 keV. The splitting has the sign of eQVzz, for the excited level's tabulated quadrupole moment Q of −132 mb (Stone, IAEA, INDC(NDS)-0833, 2021).", "The isomer shift is against CaSnO₃ or SnO₂, from the density at the nucleus by a straight line that is fitted to the measured shifts of 27 sites. How well it ranks similar crystals hasn't been tested.", "Spin–orbit coupling is left out, which can move the gradients at and beside Sn. In our tests it moved some heavy elements' by next to nothing, and Bi's in Bi₂Se₃ by over half.", "The remaining notes are on the crystal's structure and ground state.", "The gap of a halide in r²SCAN+rVV10 is typically 25 to 35% too narrow, by our tests.", "With spin–orbit coupling a gap in r²SCAN+rVV10 is usually too narrow, so it needn't be nearer the real one than the gap without."], "values": {"sites": {"Sn": {"isomer_shift_mm_per_s": 4.15, "quadrupole_splitting_mm_per_s": -0.17, "Vzz_1e21_V_per_m2": 1.91, "asymmetry": 0.78, "Vzz_axis": "at 64° to its shortest bond (to Br)"}}}, "structure": {"cell": {"a": 13.033, "b": 12.995, "c": 7.563, "beta": 100.44}, "sites": [["Li", "8f", 0.174, 0.0838, 0.3143], ["Sr", "4e", 0, 0.4031, 0.25], ["Sn", "4e", 0, 0.7793, 0.25], ["Br", "8f", 0.1256, 0.4182, 0.6274], ["Br", "8f", 0.1281, 0.2379, 0.118], ["Br", "8f", 0.13, 0.0758, 0.6271]], "relaxed_in": "r²SCAN+rVV10", "starting_structure": "a calculated one from the Alexandria database"}, "ground_state": {"method": "r²SCAN+rVV10", "program": "dft", "energy_above_hull_meV_per_atom": 57, "magnetic_order": "none"}, "notes_on_the_results": {"notes": ["By Löwdin's projections, Sn's valence shell holds 1.94 s and 1.42 p electrons, of which the p orbital along the axis of Vzz holds 0.46 electrons, and the two across it 0.48 each on average. These counts move charge from anions to cations, so they compare only between sites with like neighbours, and to about 0.03 electron. In our tests an imbalance of under 0.2 electron followed the gradient poorly. In a few test crystals an s electron was worth about +3.6 mm/s of shift, and a p electron −0.4."]}, "run_times": {"this_property": ["r²SCAN+rVV10 single point with electric field gradients (20 atoms, 75 k-points): 17 s on 16 vCPUs (Intel Xeon).", "r²SCAN+rVV10 single point (20 atoms, 75 k-points): 12 s on 16 vCPUs (AMD EPYC).", "Together these used 7.7 vCPU-minutes."]}}